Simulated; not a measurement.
{"formula": "Y2ScAuC", "space_group": "P4/mmm", "property": "plasma frequency and Fermi velocity", "method": {"name": "r²SCAN", "program": "The DFT code and BoltzTraP2 26.3.1", "known_error": "In our tests on 28 metals, its plasma frequencies missed the measured ones by 13% in the median and were mostly too high, most of all in the magnets Fe and FeSn, at 1.7 and 2.6 times the measured."}, "notes": ["BoltzTraP2 interpolated the bands from 189 irreducible k-points. The sums over the Fermi surface are at 300 K, without spin–orbit coupling. The plasma frequency is Drude's, unscreened. All electrons are taken to have one mean free path λ, which isn't calculated. Correlations that make electrons heavier are left out.", "These are the figures of the magnetic order that is given, and can change much with that order."], "caution": "The crystal's structure or ground state is in some doubt; see the notes after the results.", "values": {"plasma_frequency_eV": 2.99, "rms_fermi_velocity_1e5_m_per_s": 2.86, "resistivity_times_mean_free_path_1e-16_ohm_m2": 18.1, "lowest_plasma_frequency_eV": 2.7, "highest_plasma_frequency_eV": 3.52, "resistivity_times_mean_free_path_along_best_axis_1e-16_ohm_m2": 13.7, "resistivity_times_mean_free_path_along_worst_axis_1e-16_ohm_m2": 21.5, "spin_polarisation_of_current_percent": 1}, "structure": {"cell": {"a": 4.905, "c": 4.379}, "sites": [["Y", "2e", 0, 0.5, 0.5], ["Sc", "1a", 0, 0, 0], ["Au", "1c", 0.5, 0.5, 0], ["C", "1b", 0, 0, 0.5]], "relaxed_in": "r²SCAN", "starting_structure": "a calculated one from the Alexandria database"}, "ground_state": {"method": "r²SCAN", "program": "dft", "energy_above_hull_meV_per_atom": 79, "magnetic_order": "ferromagnetic", "kind_of_order_is_decided_in_this_method": false}, "notes_on_the_results": {"notes": ["The plasma frequency is 2.70 eV in the ab plane and 3.52 along c, with a root mean square of 2.99.", "The resistivity times λ is 21.5 × 10⁻¹⁶ Ω m² in the ab plane and 13.7 along c, with a harmonic mean of 18.1.", "The mean plasma frequency is 2.13 eV for the majority spin and 2.10 eV for the minority spin, which add in squares. In these sums the two spins have 0.31 and 0.57 states per eV and atom, with root-mean-square velocities of 3.45 and 2.49 × 10⁵ m/s. With one relaxation time, the current's spin polarisation is 1%, in favour of the majority spin.", "The remaining notes are on the crystal's structure and ground state.", "The magnetic order is undecided, since no order with opposed spins was tried. DFT often gives a metal weak moments that the real one lacks, so this one's may not be real.", "The moments vanish in a run with spin–orbit coupling, so the magnetic order that is given may exist only without it."]}, "run_times": {"this_property": ["r²SCAN single point with band energies (5 atoms, 784 k-points, bands at 80 k-points, spin-polarised): 26 s on 4 vCPUs (Intel Xeon).", "r²SCAN single point with band energies, 2 runs (5 atoms, 784 k-points, spin-polarised): 8 s (bands at 320 k-points) and 12 s (bands at 189 k-points) on 16 vCPUs.", "BoltzTraP2, band interpolation and Boltzmann transport, 2 runs (5 atoms): 7 s (9 bands, 80 irreducible k-points) and 8 s (10 bands, 189 irreducible k-points) on 4 vCPUs (AMD EPYC).", "Together these used 8.1 vCPU-minutes."]}}